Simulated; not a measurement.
{"formula": "BaGaAlSe4", "space_group": "P4/nbm", "property": "spin–orbit splittings at the band edges", "method": {"name": "r²SCAN with spin–orbit coupling", "program": "dft", "known_error": "In our tests on 11 semiconductors with no atom heavier than tellurium, r²SCAN's split-off energies were typically 5% under the measured ones (in Carrier and Wei, arXiv:cond-mat/0403409), while its gaps are usually too narrow, and its spin splittings have had only one test against measurement (Sakano et al., arXiv:1205.3005)."}, "notes": ["The bands, and so the gap, were made self-consistent with spin–orbit coupling, with no atom moved.", "The crystal has an inversion, which with time reversal keeps every level twofold, so no band's spins are split.", "The remaining notes are on the crystal's structure and ground state.", "The gap in r²SCAN+rVV10 is typically 20 to 30% too narrow, by our tests."], "caution": "Some of these results are doubtful; see the notes after them.", "values": {"r²SCAN_gap_without_the_coupling_eV": 2.38, "r²SCAN_gap_with_the_coupling_eV": 2.24, "valence_top_at": "Γ", "conduction_bottom_at": "Z", "valence_spin_splitting_meV": 0, "valence_spin_splitting_coefficient_α_eV_Å": 0, "conduction_spin_splitting_meV": 0, "conduction_spin_splitting_coefficient_α_eV_Å": 0}, "structure": {"origin_choice": 2, "cell": {"a": 8.032, "c": 6.203}, "sites": [["Ba", "2a", 0.25, 0.25, 0], ["Ga", "2d", 0.75, 0.25, 0.5], ["Al", "2c", 0.75, 0.25, 0], ["Se", "8m", 0.0876, 0.9124, 0.2482]], "relaxed_in": "r²SCAN+rVV10", "starting_structure": "a calculated one, made by putting other elements into a structure from the Materials Project or the Crystallography Open Database and relaxing it with the learned potential PET-OMat"}, "ground_state": {"method": "r²SCAN+rVV10", "program": "dft", "energy_above_hull_meV_per_atom": 6, "magnetic_order": "none"}, "notes_on_the_results": {"notes": ["Without the coupling, the valence edge at Γ has three levels within 109 meV. With it, the second pair of levels there lies 81 meV lower than the first, and the third 403 meV lower. The closest fit to one threefold level has a split-off energy of 350 meV. That doesn't count as a value, since without the coupling another level lies only 156 meV beyond them, and may be among those pairs.", "Without the coupling, the conduction edge isn't a threefold level that lies clear of the other bands, so it gets no split-off energy."]}, "run_times": {"this_property": ["r²SCAN single point, 2 runs (14 atoms): 12 s (24 k-points) and 20 s (96 k-points) on 4 vCPUs (AMD EPYC).", "r²SCAN single point with band energies (14 atoms, 24 k-points, bands at 59 k-points): 14 s on 16 vCPUs (AMD EPYC).", "r²SCAN single point with band energies (14 atoms, 24 k-points, bands at 20 k-points): 18 s on 4 vCPUs (AMD EPYC).", "r²SCAN+SOC single point with band energies (14 atoms, 24 k-points, with a search for the band edges over many further k-points): 17 s on 16 vCPUs (AMD EPYC).", "Together these used 12 vCPU-minutes."]}}